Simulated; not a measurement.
{"material": "amorphous Si₃₈Ba₃₅B₂₇ oxynitride with 19% N", "nominal_atomic_percent": {"B": 11.33, "Ba": 14.68, "N": 11.03, "O": 47.02, "Si": 15.94}, "how_its_cells_were_made": "The learned potential PET-MAD-S 1.6 cooled 6 melts of about 100 atoms (starting temperature 4100 to 4500 K) at 110 to 120 K/ps, with its pressure corrected to DFT's, to 45% of their starting temperature, and then to 300 K in a few ps. VASP, in r²SCAN+rVV10 without spin, then relaxed each glass's atoms and volume at 0 K. Springs kept the hot anions from pairing. So fast a quench leaves more disorder than a real glass has, and the composition may really crystallise or unmix.", "caution": "Some of these results are doubtful; see the notes after them.", "cell": "Number 1 of 6. One cell's values scatter about the glass's.", "atoms_in_the_cell": {"B": 11, "Ba": 15, "N": 11, "O": 47, "Si": 16}, "structure": {"method": "A learned potential's quench, last relaxed in r²SCAN+rVV10 by our DFT code.", "cubic_cell_side_angstrom": 11.461, "positions_angstrom": {"B": [[9.93, 10.88, 3.57], [8.39, 8.97, 4.19], [8.18, 7.88, 8.62], [11.33, 4.67, 0.02], [9.09, 0.08, 0.29], [0.14, 2.54, 4.94], [4.57, 7.38, 1.05], [10.41, 4.37, 3.75], [6.77, 6.12, 7.55], [2.83, 6.48, 10.76], [4.82, 3.87, 2.38]], "Ba": [[0.59, 10.35, 6.16], [3.38, 9.68, 11.17], [1.82, 3.5, 8.22], [11.12, 10.94, 9.45], [7.13, 9.49, 1.66], [6.27, 1.14, 10.6], [4.47, 9.49, 4.4], [6.47, 6.13, 4.0], [2.23, 6.15, 2.92], [7.71, 10.21, 6.66], [7.19, 5.16, 11.42], [10.36, 6.71, 6.63], [0.25, 1.67, 1.67], [10.38, 7.83, 11.3], [7.53, 1.44, 3.44]], "N": [[5.68, 7.41, 0.2], [10.35, 3.85, 11.18], [9.79, 1.11, 11.0], [9.42, 5.2, 3.49], [9.41, 7.92, 4.12], [3.99, 0.73, 0.65], [8.71, 10.36, 4.11], [11.41, 3.51, 3.94], [11.19, 7.37, 2.37], [7.38, 5.05, 8.16], [3.19, 7.49, 7.41]], "O": [[3.35, 10.09, 8.34], [2.77, 11.22, 5.26], [2.86, 2.53, 5.38], [3.16, 5.21, 10.4], [0.69, 8.54, 8.15], [5.58, 6.16, 6.82], [7.93, 0.39, 0.98], [1.53, 0.3, 11.07], [10.03, 0.68, 3.13], [9.57, 10.23, 0.22], [4.47, 7.85, 2.3], [3.67, 0.85, 9.6], [5.17, 3.52, 10.78], [6.1, 9.91, 10.64], [5.31, 9.29, 6.8], [5.33, 11.37, 2.83], [5.35, 3.09, 5.82], [2.87, 1.2, 3.05], [3.39, 4.84, 6.3], [7.06, 8.63, 4.31], [8.57, 6.95, 1.57], [10.69, 2.46, 8.82], [0.72, 5.53, 0.37], [6.63, 0.81, 5.82], [6.44, 2.32, 8.05], [4.38, 0.96, 7.21], [4.95, 8.14, 9.19], [9.96, 0.46, 7.19], [3.24, 7.02, 0.51], [7.51, 7.36, 7.52], [11.22, 2.72, 6.28], [0.6, 8.01, 4.94], [1.73, 0.7, 7.85], [7.58, 7.74, 9.88], [4.17, 4.31, 3.78], [2.53, 2.82, 10.91], [5.12, 2.45, 2.5], [4.03, 6.92, 4.86], [3.65, 4.16, 1.45], [0.78, 1.34, 4.64], [9.32, 8.54, 8.45], [0.98, 5.9, 7.95], [8.26, 3.01, 9.69], [2.14, 7.34, 9.94], [5.95, 4.63, 2.12], [8.77, 2.94, 7.09], [11.12, 10.04, 3.5]], "Si": [[5.71, 1.75, 6.69], [2.41, 1.15, 4.61], [9.77, 2.57, 10.25], [6.09, 8.32, 10.35], [3.23, 0.27, 8.12], [4.26, 8.78, 7.86], [7.66, 3.44, 8.2], [3.74, 3.93, 11.31], [4.02, 6.41, 6.35], [1.7, 7.3, 8.3], [3.97, 3.71, 5.25], [9.62, 6.75, 2.78], [2.87, 1.2, 11.0], [11.07, 8.39, 3.72], [4.34, 1.04, 2.24], [10.12, 2.04, 7.3]]}}, "density": {"method": "The volume that VASP's r²SCAN+rVV10 gave after the learned potential's quench.", "known_error": "It was 4% from the measured density (root mean square) in 45 oxide glasses and dense films.", "g_per_cm3": 3.9}, "thermal_conductivity": {"method": "Calculated by the harmonic theory of Allen and Feldman, in r²SCAN+rVV10 without spin, by our plane-wave PAW DFT code. That relaxed the cell's atoms again at its volume, to 0.003 eV/Å, and found its force constants by perturbation theory, at 500 eV and Γ. They were interpolated to 4×4×4 wavevectors, with the long-ranged forces of the Born charges. A mode's diffusivity sums its couplings to the others by the heat flux, and we gave that sum's delta function a Gaussian's standard deviation of 1.3 meV, which is four spacings of the lower half of the modes. The modes have Bose–Einstein statistics, and the structure is frozen at every temperature. Anharmonicity, the long free paths of sound waves, any electrons' heat and a film's interfaces are left out.", "known_error": "It usually reads low, and it failed its check on films. For about 55 bulk oxide glasses at room temperature, it gave a median 0.8 of the measured value, and 0.65 to 1.1 for eight in ten. About a quarter of those were measured as diffusivities, which we multiplied by our own heat capacities. For 19 oxide and nitride films the median was 0.8 too, but that range was 0.5 to 1.6, and it predicted the changes between one laboratory's films no better than assuming none. In–Zn and In–Ga–Zn oxides read 0.45 to 0.75, and no oxide of Hf or Zr could be checked. Other temperatures are nearly unchecked, and the cold values can be much lower still, as Si₃N₄'s was at 100 K.", "cautions": ["Some of these results are doubtful; see the notes after them."], "at_300_k_w_per_m_k": 0.481, "along_x_y_and_z_at_300_k_w_per_m_k": [0.397, 0.526, 0.518], "by_temperature_w_per_m_k": {"100 K": 0.296, "150 K": 0.368, "200 K": 0.417, "250 K": 0.453, "300 K": 0.481, "400 K": 0.519, "500 K": 0.543, "600 K": 0.558}, "notes_on_the_results": {"cautions": ["In this cell, some interpolated modes away from Γ are imaginary, and are left out."]}}, "dielectric_response": {"method": "Perturbation theory in r²SCAN+rVV10 by our DFT code, on a shifted 2×2×2 mesh, with the ions' part from the harmonic modes at Γ. One soft mode can dominate that part in a cell.", "known_error": "These weren't themselves checked against measurements. In 356 oxide cells both constants were a median 2% above those of a method in VASP, whose static constant erred by about 25% against measured oxides. That one was 1.6 to 1.8 times too high for five of nine films with much La or Zr, and only 0.4 to 0.6 of the four highest measured constants, those of Nb₂O₅, SrTa₂O₆, LaLuO₃ and a bismuth borate.", "electronic_dielectric_constant": 2.96, "static_dielectric_constant": 11.9, "mean_born_charges_e": {"B": 2.05, "Ba": 2.64, "N": -2.17, "O": -1.89, "Si": 3.14}}, "notes_on_the_results": {"caution": ["In this cell, as last relaxed in r²SCAN+rVV10 by our DFT code, boron has only two neighbours within 2 Å at 2 of 11 sites. The learned potential's fast quench often leaves such atoms, which a real glass needn't have. In r²SCAN+rVV10, cells with them typically have a harmonic mode at 1,800 to 2,100 cm⁻¹, which cells without them lack."]}, "run_times": ["r²SCAN+rVV10 relaxation, perturbation theory with a field and Allen–Feldman sums in our DFT code (100 atoms): 466 s on 16 vCPUs (AMD EPYC)."]}